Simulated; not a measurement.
{"series": "exchange with a surface group, as the reaction changes (crystal: Si; face: (001)-2×1; cover of the other sites: Cl; a guest atom: with one C atom just under the site; at a surface Si atom)", "what_changes": "the reaction", "about": "These values are gathered from the members' own records, and the series may have further members that aren't given here. A pair of members is compared in the methods that have both. The methods disagree on it if two put it in opposite orders, each by more than any stated margin, and it's otherwise too close to tell if one is within that margin. Signs are counted likewise. A percentage is null where the mean size is within the margin. Agreement between methods doesn't show that they're right.", "quantities": [{"quantity": "the barrier from the lowest earlier minimum on the surface to the saddle, in eV", "methods_and_checks": ["Plane-wave PAW DFT on slabs in the DFT code, with no zero-point terms. A learned potential proposed the structures, r²SCAN+rVV10 converged them, and any other method is a single point on those. This sort of step hasn't been checked against measurements. Where 17 of our saddles' energies from the gas were set against experiments, mostly for small molecules on silicon and metals, r²SCAN+rVV10 was off by 0.38 eV on average (70% of their mean size), and too low in 16. On the same structures the error was 0.30 eV (55%) in rev-vdW-DF2, 0.28 eV (51%) in RPBE. RPBE has no dispersion term, so can put a state that dispersion binds, as it does a large adsorbed molecule, far too high. The methods' agreement is therefore also counted without it. A value “on a cluster” is a hybrid's on the slab, corrected to the named method on a cluster that is cut from it, and so isn't independent of that hybrid's."], "members": [{"member": "GeH₄(g) + Cl* → H* + GeH₃Cl(g)", "r²SCAN+rVV10": 1.57, "CCSD(T) on a cluster": 1.71, "HSE06-D3(BJ)": 1.51, "rev-vdW-DF2": 1.45, "RPBE": 2.08, "ωB97M-V": 1.62}, {"member": "H₂(g) + Cl* → H* + HCl(g)", "r²SCAN+rVV10": 1.92, "CCSD(T) on a cluster": 2.11, "HSE06-D3(BJ)": 1.91, "rev-vdW-DF2": 1.87, "RPBE": 2.24, "ωB97M-V": 2.04}, {"member": "SiH₄(g) + Cl* → H* + SiH₃Cl(g)", "r²SCAN+rVV10": 1.48, "CCSD(T) on a cluster": 1.63, "HSE06-D3(BJ)": 1.43, "rev-vdW-DF2": 1.41, "RPBE": 2.03, "ωB97M-V": 1.55}], "agreement": {"margin": 0.03, "all methods but CCSD(T) on a cluster and RPBE": {"on_each_member's_sign": {"agree": 3, "disagree": 0}, "on_each_pair's_order": {"agree": 3, "disagree": 0}}, "all methods": {"on_each_member's_sign": {"agree": 3, "disagree": 0}, "on_each_pair's_order": {"agree": 3, "disagree": 0}}, "HSE06-D3(BJ) against r²SCAN+rVV10": {"on_each_member's_sign": {"agree": 3, "disagree": 0}, "on_each_pair's_order": {"agree": 3, "disagree": 0}, "mean_difference": -0.04, "mean_absolute_difference_as_percent_of_the_mean_size": 2.4, "mean_absolute_difference_in_changes_between_members_as_percent_of_their_mean_size": 11.4}, "rev-vdW-DF2 against r²SCAN+rVV10": {"on_each_member's_sign": {"agree": 3, "disagree": 0}, "on_each_pair's_order": {"agree": 3, "disagree": 0}, "mean_difference": -0.08, "mean_absolute_difference_as_percent_of_the_mean_size": 4.8, "mean_absolute_difference_in_changes_between_members_as_percent_of_their_mean_size": 15.9}, "ωB97M-V against r²SCAN+rVV10": {"on_each_member's_sign": {"agree": 3, "disagree": 0}, "on_each_pair's_order": {"agree": 3, "disagree": 0}, "mean_difference": 0.08, "mean_absolute_difference_as_percent_of_the_mean_size": 4.8, "mean_absolute_difference_in_changes_between_members_as_percent_of_their_mean_size": 15.9}, "CCSD(T) on a cluster against r²SCAN+rVV10": {"on_each_member's_sign": {"agree": 3, "disagree": 0}, "on_each_pair's_order": {"agree": 3, "disagree": 0}, "mean_difference": 0.16, "mean_absolute_difference_as_percent_of_the_mean_size": 9.7, "mean_absolute_difference_in_changes_between_members_as_percent_of_their_mean_size": 11.4}, "RPBE against r²SCAN+rVV10": {"on_each_member's_sign": {"agree": 3, "disagree": 0}, "on_each_pair's_order": {"agree": 3, "disagree": 0}, "mean_difference": 0.46, "mean_absolute_difference_as_percent_of_the_mean_size": 27.8, "mean_absolute_difference_in_changes_between_members_as_percent_of_their_mean_size": 52.3}}}, {"quantity": "the largest rise on the whole way from the reactants to the products, any desorption included, in eV", "methods_and_checks": ["Plane-wave PAW DFT on slabs in the DFT code, with no zero-point terms. A learned potential proposed the structures, r²SCAN+rVV10 converged them, and any other method is a single point on those. This sort of step hasn't been checked against measurements. Where 17 of our saddles' energies from the gas were set against experiments, mostly for small molecules on silicon and metals, r²SCAN+rVV10 was off by 0.38 eV on average (70% of their mean size), and too low in 16. On the same structures the error was 0.30 eV (55%) in rev-vdW-DF2, 0.28 eV (51%) in RPBE. RPBE has no dispersion term, so can put a state that dispersion binds, as it does a large adsorbed molecule, far too high. The methods' agreement is therefore also counted without it. A value “on a cluster” is a hybrid's on the slab, corrected to the named method on a cluster that is cut from it, and so isn't independent of that hybrid's."], "members": [{"member": "GeH₄(g) + Cl* → H* + GeH₃Cl(g)", "r²SCAN+rVV10": 1.57, "CCSD(T) on a cluster": 1.71, "HSE06-D3(BJ)": 1.51, "rev-vdW-DF2": 1.45, "RPBE": 2.16, "ωB97M-V": 1.62}, {"member": "H₂(g) + Cl* → H* + HCl(g)", "r²SCAN+rVV10": 1.92, "CCSD(T) on a cluster": 2.11, "HSE06-D3(BJ)": 1.91, "rev-vdW-DF2": 1.87, "RPBE": 2.24, "ωB97M-V": 2.04}, {"member": "SiH₄(g) + Cl* → H* + SiH₃Cl(g)", "r²SCAN+rVV10": 1.48, "CCSD(T) on a cluster": 1.63, "HSE06-D3(BJ)": 1.43, "rev-vdW-DF2": 1.41, "RPBE": 2.11, "ωB97M-V": 1.55}], "agreement": {"margin": 0.03, "all methods but CCSD(T) on a cluster and RPBE": {"on_each_member's_sign": {"agree": 3, "disagree": 0}, "on_each_pair's_order": {"agree": 3, "disagree": 0}}, "all methods": {"on_each_member's_sign": {"agree": 3, "disagree": 0}, "on_each_pair's_order": {"agree": 3, "disagree": 0}}, "HSE06-D3(BJ) against r²SCAN+rVV10": {"on_each_member's_sign": {"agree": 3, "disagree": 0}, "on_each_pair's_order": {"agree": 3, "disagree": 0}, "mean_difference": -0.04, "mean_absolute_difference_as_percent_of_the_mean_size": 2.4, "mean_absolute_difference_in_changes_between_members_as_percent_of_their_mean_size": 11.4}, "rev-vdW-DF2 against r²SCAN+rVV10": {"on_each_member's_sign": {"agree": 3, "disagree": 0}, "on_each_pair's_order": {"agree": 3, "disagree": 0}, "mean_difference": -0.08, "mean_absolute_difference_as_percent_of_the_mean_size": 4.8, "mean_absolute_difference_in_changes_between_members_as_percent_of_their_mean_size": 15.9}, "ωB97M-V against r²SCAN+rVV10": {"on_each_member's_sign": {"agree": 3, "disagree": 0}, "on_each_pair's_order": {"agree": 3, "disagree": 0}, "mean_difference": 0.08, "mean_absolute_difference_as_percent_of_the_mean_size": 4.8, "mean_absolute_difference_in_changes_between_members_as_percent_of_their_mean_size": 15.9}, "CCSD(T) on a cluster against r²SCAN+rVV10": {"on_each_member's_sign": {"agree": 3, "disagree": 0}, "on_each_pair's_order": {"agree": 3, "disagree": 0}, "mean_difference": 0.16, "mean_absolute_difference_as_percent_of_the_mean_size": 9.7, "mean_absolute_difference_in_changes_between_members_as_percent_of_their_mean_size": 11.4}, "RPBE against r²SCAN+rVV10": {"on_each_member's_sign": {"agree": 3, "disagree": 0}, "on_each_pair's_order": {"agree": 3, "disagree": 0}, "mean_difference": 0.513, "mean_absolute_difference_as_percent_of_the_mean_size": 31.0, "mean_absolute_difference_in_changes_between_members_as_percent_of_their_mean_size": 70.5}}}, {"quantity": "the saddle's energy from the gas, in eV", "methods_and_checks": ["Plane-wave PAW DFT on slabs in the DFT code, with no zero-point terms. A learned potential proposed the structures, r²SCAN+rVV10 converged them, and any other method is a single point on those. This sort of step hasn't been checked against measurements. Where 17 of our saddles' energies from the gas were set against experiments, mostly for small molecules on silicon and metals, r²SCAN+rVV10 was off by 0.38 eV on average (70% of their mean size), and too low in 16. On the same structures the error was 0.30 eV (55%) in rev-vdW-DF2, 0.28 eV (51%) in RPBE. RPBE has no dispersion term, so can put a state that dispersion binds, as it does a large adsorbed molecule, far too high. The methods' agreement is therefore also counted without it. A value “on a cluster” is a hybrid's on the slab, corrected to the named method on a cluster that is cut from it, and so isn't independent of that hybrid's."], "members": [{"member": "GeH₄(g) + Cl* → H* + GeH₃Cl(g)", "r²SCAN+rVV10": 1.43, "CCSD(T) on a cluster": 1.55, "HSE06-D3(BJ)": 1.31, "rev-vdW-DF2": 1.31, "RPBE": 2.16, "ωB97M-V": 1.44}, {"member": "H₂(g) + Cl* → H* + HCl(g)", "r²SCAN+rVV10": 1.89, "CCSD(T) on a cluster": 2.07, "HSE06-D3(BJ)": 1.86, "rev-vdW-DF2": 1.83, "RPBE": 2.25, "ωB97M-V": 2.0}, {"member": "SiH₄(g) + Cl* → H* + SiH₃Cl(g)", "r²SCAN+rVV10": 1.34, "CCSD(T) on a cluster": 1.46, "HSE06-D3(BJ)": 1.24, "rev-vdW-DF2": 1.27, "RPBE": 2.11, "ωB97M-V": 1.39}], "agreement": {"margin": 0.03, "all methods but CCSD(T) on a cluster and RPBE": {"on_each_member's_sign": {"agree": 3, "disagree": 0}, "on_each_pair's_order": {"agree": 3, "disagree": 0}}, "all methods": {"on_each_member's_sign": {"agree": 3, "disagree": 0}, "on_each_pair's_order": {"agree": 3, "disagree": 0}}, "HSE06-D3(BJ) against r²SCAN+rVV10": {"on_each_member's_sign": {"agree": 3, "disagree": 0}, "on_each_pair's_order": {"agree": 3, "disagree": 0}, "mean_difference": -0.0833, "mean_absolute_difference_as_percent_of_the_mean_size": 5.4, "mean_absolute_difference_in_changes_between_members_as_percent_of_their_mean_size": 16.4}, "rev-vdW-DF2 against r²SCAN+rVV10": {"on_each_member's_sign": {"agree": 3, "disagree": 0}, "on_each_pair's_order": {"agree": 3, "disagree": 0}, "mean_difference": -0.0833, "mean_absolute_difference_as_percent_of_the_mean_size": 5.4, "mean_absolute_difference_in_changes_between_members_as_percent_of_their_mean_size": 10.9}, "ωB97M-V against r²SCAN+rVV10": {"on_each_member's_sign": {"agree": 3, "disagree": 0}, "on_each_pair's_order": {"agree": 3, "disagree": 0}, "mean_difference": 0.0567, "mean_absolute_difference_as_percent_of_the_mean_size": 3.6, "mean_absolute_difference_in_changes_between_members_as_percent_of_their_mean_size": 18.2}, "CCSD(T) on a cluster against r²SCAN+rVV10": {"on_each_member's_sign": {"agree": 3, "disagree": 0}, "on_each_pair's_order": {"agree": 3, "disagree": 0}, "mean_difference": 0.14, "mean_absolute_difference_as_percent_of_the_mean_size": 9.0, "mean_absolute_difference_in_changes_between_members_as_percent_of_their_mean_size": 10.9}, "RPBE against r²SCAN+rVV10": {"on_each_member's_sign": {"agree": 3, "disagree": 0}, "on_each_pair's_order": {"agree": 3, "disagree": 0}, "mean_difference": 0.62, "mean_absolute_difference_as_percent_of_the_mean_size": 39.9, "mean_absolute_difference_in_changes_between_members_as_percent_of_their_mean_size": 74.5}}}, {"quantity": "the adsorption energy, in eV", "methods_and_checks": ["Plane-wave PAW DFT on slabs in the DFT code, with no zero-point terms. A learned potential proposed the structures, r²SCAN+rVV10 converged them, and any other method is a single point on those. This sort of step hasn't been checked against measurements. Where 17 of our saddles' energies from the gas were set against experiments, mostly for small molecules on silicon and metals, r²SCAN+rVV10 was off by 0.38 eV on average (70% of their mean size), and too low in 16. On the same structures the error was 0.30 eV (55%) in rev-vdW-DF2, 0.28 eV (51%) in RPBE. RPBE has no dispersion term, so can put a state that dispersion binds, as it does a large adsorbed molecule, far too high. The methods' agreement is therefore also counted without it. A value “on a cluster” is a hybrid's on the slab, corrected to the named method on a cluster that is cut from it, and so isn't independent of that hybrid's."], "members": [{"member": "GeH₄(g) + Cl* → H* + GeH₃Cl(g)", "r²SCAN+rVV10": -0.14, "CCSD(T) on a cluster": -0.17, "HSE06-D3(BJ)": -0.2, "rev-vdW-DF2": -0.14, "RPBE": 0.09, "ωB97M-V": -0.17}, {"member": "H₂(g) + Cl* → H* + HCl(g)", "r²SCAN+rVV10": -0.03, "CCSD(T) on a cluster": -0.04, "HSE06-D3(BJ)": -0.05, "rev-vdW-DF2": -0.04, "RPBE": 0.01, "ωB97M-V": -0.04}, {"member": "SiH₄(g) + Cl* → H* + SiH₃Cl(g)", "r²SCAN+rVV10": -0.14, "CCSD(T) on a cluster": -0.16, "HSE06-D3(BJ)": -0.19, "rev-vdW-DF2": -0.14, "RPBE": 0.07, "ωB97M-V": -0.17}], "agreement": {"margin": 0.03, "all methods but CCSD(T) on a cluster and RPBE": {"on_each_member's_sign": {"agree": 2, "disagree": 0, "too_close_to_tell": 1}, "on_each_pair's_order": {"agree": 2, "disagree": 0, "too_close_to_tell": 1}}, "all methods": {"on_each_member's_sign": {"agree": 0, "disagree": 2, "too_close_to_tell": 1}, "on_each_pair's_order": {"agree": 0, "disagree": 2, "too_close_to_tell": 1}}, "HSE06-D3(BJ) against r²SCAN+rVV10": {"on_each_member's_sign": {"agree": 2, "disagree": 0, "too_close_to_tell": 1}, "on_each_pair's_order": {"agree": 2, "disagree": 0, "too_close_to_tell": 1}, "mean_difference": -0.0433, "mean_absolute_difference_as_percent_of_the_mean_size": 41.9, "mean_absolute_difference_in_changes_between_members_as_percent_of_their_mean_size": 36.4}, "rev-vdW-DF2 against r²SCAN+rVV10": {"on_each_member's_sign": {"agree": 2, "disagree": 0, "too_close_to_tell": 1}, "on_each_pair's_order": {"agree": 2, "disagree": 0, "too_close_to_tell": 1}, "mean_difference": -0.00333, "mean_absolute_difference_as_percent_of_the_mean_size": 3.2, "mean_absolute_difference_in_changes_between_members_as_percent_of_their_mean_size": 9.1}, "ωB97M-V against r²SCAN+rVV10": {"on_each_member's_sign": {"agree": 2, "disagree": 0, "too_close_to_tell": 1}, "on_each_pair's_order": {"agree": 2, "disagree": 0, "too_close_to_tell": 1}, "mean_difference": -0.0233, "mean_absolute_difference_as_percent_of_the_mean_size": 22.6, "mean_absolute_difference_in_changes_between_members_as_percent_of_their_mean_size": 18.2}, "CCSD(T) on a cluster against r²SCAN+rVV10": {"on_each_member's_sign": {"agree": 2, "disagree": 0, "too_close_to_tell": 1}, "on_each_pair's_order": {"agree": 2, "disagree": 0, "too_close_to_tell": 1}, "mean_difference": -0.02, "mean_absolute_difference_as_percent_of_the_mean_size": 19.4, "mean_absolute_difference_in_changes_between_members_as_percent_of_their_mean_size": 18.2}, "RPBE against r²SCAN+rVV10": {"on_each_member's_sign": {"agree": 0, "disagree": 2, "too_close_to_tell": 1}, "on_each_pair's_order": {"agree": 0, "disagree": 2, "too_close_to_tell": 1}, "mean_difference": 0.16, "mean_absolute_difference_as_percent_of_the_mean_size": 154.8, "mean_absolute_difference_in_changes_between_members_as_percent_of_their_mean_size": 172.7}}}, {"quantity": "the reaction energy, in eV", "methods_and_checks": ["Plane-wave PAW DFT on slabs in the DFT code, with no zero-point terms. A learned potential proposed the structures, r²SCAN+rVV10 converged them, and any other method is a single point on those. This sort of step hasn't been checked against measurements. Where 17 of our saddles' energies from the gas were set against experiments, mostly for small molecules on silicon and metals, r²SCAN+rVV10 was off by 0.38 eV on average (70% of their mean size), and too low in 16. On the same structures the error was 0.30 eV (55%) in rev-vdW-DF2, 0.28 eV (51%) in RPBE. RPBE has no dispersion term, so can put a state that dispersion binds, as it does a large adsorbed molecule, far too high. The methods' agreement is therefore also counted without it. A value “on a cluster” is a hybrid's on the slab, corrected to the named method on a cluster that is cut from it, and so isn't independent of that hybrid's."], "members": [{"member": "GeH₄(g) + Cl* → H* + GeH₃Cl(g)", "r²SCAN+rVV10": 0.21, "CCSD(T) on a cluster": 0.22, "HSE06-D3(BJ)": 0.23, "rev-vdW-DF2": 0.2, "RPBE": -0.07, "ωB97M-V": 0.22}, {"member": "H₂(g) + Cl* → H* + HCl(g)", "r²SCAN+rVV10": 0.74, "CCSD(T) on a cluster": 0.67, "HSE06-D3(BJ)": 0.7, "rev-vdW-DF2": 0.72, "RPBE": 0.39, "ωB97M-V": 0.7}, {"member": "SiH₄(g) + Cl* → H* + SiH₃Cl(g)", "r²SCAN+rVV10": -0.06, "CCSD(T) on a cluster": -0.06, "HSE06-D3(BJ)": -0.02, "rev-vdW-DF2": -0.03, "RPBE": -0.29, "ωB97M-V": -0.04}], "agreement": {"margin": 0.03, "all methods but CCSD(T) on a cluster and RPBE": {"on_each_member's_sign": {"agree": 2, "disagree": 0, "too_close_to_tell": 1}, "on_each_pair's_order": {"agree": 3, "disagree": 0}}, "all methods": {"on_each_member's_sign": {"agree": 1, "disagree": 1, "too_close_to_tell": 1}, "on_each_pair's_order": {"agree": 3, "disagree": 0}}, "HSE06-D3(BJ) against r²SCAN+rVV10": {"on_each_member's_sign": {"agree": 2, "disagree": 0, "too_close_to_tell": 1}, "on_each_pair's_order": {"agree": 3, "disagree": 0}, "mean_difference": 0.00667, "mean_absolute_difference_as_percent_of_the_mean_size": 9.9, "mean_absolute_difference_in_changes_between_members_as_percent_of_their_mean_size": 10.0}, "rev-vdW-DF2 against r²SCAN+rVV10": {"on_each_member's_sign": {"agree": 2, "disagree": 0, "too_close_to_tell": 1}, "on_each_pair's_order": {"agree": 3, "disagree": 0}, "mean_difference": 0.0, "mean_absolute_difference_as_percent_of_the_mean_size": 5.9, "mean_absolute_difference_in_changes_between_members_as_percent_of_their_mean_size": 6.3}, "ωB97M-V against r²SCAN+rVV10": {"on_each_member's_sign": {"agree": 3, "disagree": 0}, "on_each_pair's_order": {"agree": 3, "disagree": 0}, "mean_difference": -0.00333, "mean_absolute_difference_as_percent_of_the_mean_size": 6.9, "mean_absolute_difference_in_changes_between_members_as_percent_of_their_mean_size": 7.5}, "CCSD(T) on a cluster against r²SCAN+rVV10": {"on_each_member's_sign": {"agree": 3, "disagree": 0}, "on_each_pair's_order": {"agree": 3, "disagree": 0}, "mean_difference": -0.02, "mean_absolute_difference_as_percent_of_the_mean_size": 7.9, "mean_absolute_difference_in_changes_between_members_as_percent_of_their_mean_size": 10.0}, "RPBE against r²SCAN+rVV10": {"on_each_member's_sign": {"agree": 2, "disagree": 1}, "on_each_pair's_order": {"agree": 3, "disagree": 0}, "mean_difference": -0.287, "mean_absolute_difference_as_percent_of_the_mean_size": 85.1, "mean_absolute_difference_in_changes_between_members_as_percent_of_their_mean_size": 15.0}}}]}